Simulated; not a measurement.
{"fragment": "CH3", "formula": "CH3", "covered_by": "O*, 18 in the cell, or 16.7 a nm²", "face": "RuAl(100)", "about": "Part of a network of reactions for the thermal atomic layer deposition of RuAl on itself. The slab was cut from the crystal at rev-vdW-DF2's lattice (a = 2.993 Å), and is 8.8 Å thick, with its lowest 57% of atoms held and Al outermost. In rev-vdW-DF2 it had the lowest surface energy of 8 endings of 5 low-index faces that aren't polar, each in its smallest cell, at chemical potentials midway between those of the film's equilibria with its two neighbouring solids. In rev-vdW-DF2's tests of this slab with Cl, CO and an adatom, a finer k-mesh than the energies' moved an energy of adsorption by up to 0.02 eV (0.9%), a wider cell (where the site was the same) by 0.02 eV (0.9%), and more held layers by 0.02 eV (1.2%), where the percentages are of those energies' mean size.", "method": "Plane-wave PAW DFT in our DFT code. rev-vdW-DF2 made the structures and vibrations, from starts that learned potentials proposed, and r²SCAN+rVV10, optB88-vdW and RPBE are single points on those structures. optB88-vdW is close kin to rev-vdW-DF2, so their agreement shows little. RPBE has no dispersion, so it binds large fragments too weakly, to the slab and to each other. A star marks what is adsorbed. Energies are electronic, with no zero-point energy unless they say so. PET-MAD ran with D3 dispersion. The slab is Al48Ru36, with its lowest 48 atoms held, in a cell of 1.07 nm² by 25 Å, with a dipole correction. Its k-mesh is 2×2 shifted for structures and 3×3 for energies, which are extrapolated from a Gaussian smearing of 0.2 eV. Each energy had a search for lower electronic states. rev-vdW-DF2's also tested for a magnet, and the other methods have spin only where it found one. In a bond or a structure the slab's atoms are marked (s) and the layer's (l), and z is from the slab's highest atom under the layer alone. Atoms count as bonded within 1.22 times the sum of their covalent radii plus 0.1 Å, and hollows of different stacking aren't told apart. Wavenumbers are with the slab held still, so by the reduced mass the stretch of a bond to one of its atoms is too low, by up to about half where that atom is much the lighter. The layer is held still too, so the stretch of a heavy atom's bond to one of its light atoms can be several times too low. The layer's copies are spectators, and whatever the equation names is added to them. Every structure has that same count, which stay whole on the slab but are arranged anew, and its energy is taken against the layer alone, as its own search arranged it, which needn't be the lowest way. What is added can squeeze the spectators into the rest of a small cell, which can cost more than on a wide face at this coverage. Only a metal atom that is added, bare or in a complex, may bond to spectators, and not if one of its ligands is their like. Any other bond to one counts as another species, and so as another step. Whether such a layer would form, or last at a process's temperature, isn't tested here.", "the_layer_alone_in_rev-vdW-DF2": {"copies_by_their_bonds": {"O to 2 Al and 2 Ru": 6, "O to 2 Al": 6, "O to 3 Al and 1 Ru": 6}, "copies_under_a_slab_atom": 6, "it_rebuilds_the_face": "It moves atoms of the slab by up to about 1.1 Å."}, "known_errors": ["Against 9 binding energies of H, O and small molecules on Ru, Rh and Ir, derived from measurements, the mean absolute error was 0.33 eV (29% of the mean size) in rev-vdW-DF2, 0.49 (43%) in r²SCAN+rVV10, 0.33 (29%) in optB88-vdW and 0.29 (25%) in RPBE. In rev-vdW-DF2, all of them were too strong. RPBE's error is mostly that of NH₃ and two alkanes, which it binds too weakly or not at all. In rev-vdW-DF2, 7 differences between them of over 0.2 eV (0.61 on average) were 25% off, and 100% had the right sign. So rev-vdW-DF2 missed our pass mark (0.2 eV and 25%, with differences under 50% off and 85% right in sign). Trends between faces are barely tested. No measured case had a halogen, a precursor or a large ligand, or was on Mo or a compound.", "That check is of clean faces. Among spectators only two values were checked, water's binding among O on Ru and CO's barrier to burning among O on Rh (with 0.44 of a layer, against the measured 0.5), and the mean absolute error was 0.18 eV (20% of the mean size) in rev-vdW-DF2, 0.33 (37%) in r²SCAN+rVV10, 0.18 (21%) in optB88-vdW and 0.27 (30%) in RPBE. These are too few for a pass.", "A lower arrangement may exist. A fragment that is no step's reactant has seldom had such a start.", "Of 161 random states and tops on covered faces, a search twice as long from another seed found one lower by over 0.1 eV for 29 (18%), by 1.12 eV at most, and only a higher one for 25. It found one for 1 of the 2 that had none.", "In 14 random cases with no spin in the narrower cells, VASP's r²SCAN+rVV10 gave the saddles' heights over their two ends within 0.008 eV of this program's on average (1.0% of their mean size), and 0.04 eV at worst."], "search": "The learned potential PET-MAD relaxed 124 starts, and then 64 changes to the lowest. Some were set aside, as two spectators came within bonding distance (39 starts); it bonded to a spectator (34 starts); one of the slab's atoms left its site (31 starts). Another learned potential relaxed the lowest again. DFT relaxed 3 of the proposed structures.", "reaction": "CH3(g) → CH3*", "its_energy_eV": {"clean": {"rev-vdW-DF2": -2.35, "r²SCAN+rVV10": -2.12, "optB88-vdW": -2.38, "RPBE": -2.03}}, "in_rev-vdW-DF2": {"bonded": "C to 2 Al", "bonded_on_the_clean_face": "C to 1 Al", "bonds_to_the_slab_Å": {"C1–Al(s)": [2.04, 2.21]}, "own_bonds_Å": {"C1–H2": 1.1, "C1–H3": 1.11, "C1–H4": 1.12}, "bader_charge_e": -0.74, "bader_charges_e": {"C1": -0.96, "H2": 0.08, "H3": 0.07, "H4": 0.07}, "work_function_eV": {"the_layer_alone": 5.82, "with_it": 5.82}, "wavenumbers_cm-1": "151 179 307 438 590 658 1257 1379 1397 2852 2930 3015", "to_the_nearest_spectators_Å": ["H2–O(l) 2.66", "H4–O(l) 2.75", "C1–O(l) 2.92"], "structure_Å": "C1 0.00 0.00 1.73; H2 0.34 0.86 2.33; H3 -1.09 -0.07 1.89; H4 0.31 -0.93 2.26; Al(s) -0.94 0.94 -0.04; Al(s) 1.52 -0.64 0.52; O(l) 1.39 2.96 1.09; O(l) 0.84 -3.26 0.91; O(l) -1.98 1.97 0.86"}, "doubts": ["Some of these results are doubtful; see the notes after them."], "notes_on_the_results": {"doubts": ["CH3*, with the layer, moves an atom of the slab by about 1.46 Å, so it doesn't simply lie on the face as that was cut.", "In rev-vdW-DF2 2 of 3 starts of CH3* didn't stay as they were. The lowest of those moved an atom of the surface by 2.2 Å, 1.18 eV below the given state, which may be short-lived."]}, "run_times": ["a search for a fragment's layers with the learned potential PET-MAD (109 atoms): 3,048 s on 16 vCPUs (AMD EPYC).", "anneals by molecular dynamics, and relaxations with a learned potential, and not DFT (102 atoms): 70 s on one shared H100.", "relaxations with a learned potential, and not DFT, 2 runs (102 to 106 atoms): 1 s each on one shared H100.", "rev-vdW-DF2 relaxation of a slab in our DFT code, 5 runs (102 to 106 atoms): 47 to 640 s each on 16 vCPUs (AMD EPYC, Intel Xeon).", "rev-vdW-DF2 single point on a slab in our DFT code, with a search for lower electronic states, 5 runs (102 to 106 atoms): 26 to 1,096 s each on 16 vCPUs (AMD EPYC, Intel Xeon).", "a search for a fragment's poses with the learned potential PET-MAD (88 atoms): 96 s on 16 vCPUs (Intel Xeon).", "a search for a fragment's poses among spectators with the learned potential PET-MAD (106 atoms): 1,174 s on 16 vCPUs (AMD EPYC).", "r²SCAN+rVV10 single point on a slab in our DFT code, with a search for lower electronic states, 3 runs (102 to 106 atoms): 131 to 494 s each on 16 vCPUs (AMD EPYC, Intel Xeon).", "optB88-vdW single point on a slab in our DFT code, with a search for lower electronic states, 3 runs (102 to 106 atoms): 35 to 55 s each on 16 vCPUs (AMD EPYC).", "RPBE single point on a slab in our DFT code, with a search for lower electronic states, 3 runs (102 to 106 atoms): 28 to 66 s each on 16 vCPUs (AMD EPYC, Intel Xeon).", "rev-vdW-DF2 force constants of an adsorbate by finite differences in our DFT code (106 atoms): 441 s on 16 vCPUs (AMD EPYC)."]}